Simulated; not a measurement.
{"fragment": "SiIN(C(CH3)(NCH3))(CH3)", "formula": "SiC4H9N2I", "face": "CsCl-type RuSi(110)", "about": "Part of a network of reactions for the thermal atomic layer deposition of RuSi on itself. The slab was cut from the crystal at rev-vdW-DF2's lattice (a = 2.931 Å), and is 6.3 Å thick, with its lowest 50% of atoms held and Ru and Si outermost. In rev-vdW-DF2 it had the lowest surface energy of 8 endings of 5 low-index faces that aren't polar, each in its smallest cell, at chemical potentials midway between those of the film's equilibria with its two neighbouring solids. In rev-vdW-DF2's tests of this slab with Cl, CO and an adatom, a finer k-mesh than the energies' moved an energy of adsorption by up to 0.03 eV (1.5%), a wider cell (where the site was the same) by 0.02 eV (1.1%), and more held layers by 0.04 eV (2.2%), where the percentages are of those energies' mean size. The film is taken to be this form of the crystal, though it may grow in another, or be amorphous.", "method": "Plane-wave PAW DFT. rev-vdW-DF2 made the structures and vibrations, from starts that learned potentials proposed, and r²SCAN+rVV10, optB88-vdW and RPBE are single points on those structures. optB88-vdW is close kin to rev-vdW-DF2, so their agreement shows little, and RPBE has no dispersion, so it binds large fragments too weakly. A star marks what is adsorbed. Each fragment is alone in its cell on a clean face, where a film that grows is crowded and rough. Energies are electronic, with no zero-point energy unless they say so. The slab is Ru32Si32, with its lowest 32 atoms held, in a cell of 0.97 nm² by 25 Å, with a dipole correction. Its k-mesh is 2×2 shifted for structures and 3×3 for energies, which are extrapolated from a Gaussian smearing of 0.2 eV. Each energy had a search for lower electronic states. rev-vdW-DF2's also tested for a magnet, and the other methods have spin only where it found one. Free molecules and solids were relaxed in rev-vdW-DF2 too, in cells and meshes of their own, and each method has one cutoff for them and the slab. Atoms count as bonded within 1.22 times the sum of their covalent radii plus 0.1 Å, and hollows of different stacking aren't told apart. Wavenumbers are with the slab held still, so by the reduced mass the stretch of a bond to one of its atoms is too low, by up to about half where that atom is much the lighter.", "search": "The learned potential PET-MAD relaxed 112 starts, which were made by docking it at random sites. It then tried 96 changes to the lowest. Another learned potential relaxed 144 more starts. DFT relaxed 5 of the proposed structures.", "known_errors": ["Against 9 binding energies of H, O and small molecules on Ru, Rh and Ir, derived from measurements, the mean absolute error was 0.33 eV (29% of the mean size) in rev-vdW-DF2, 0.49 (43%) in r²SCAN+rVV10, 0.33 (29%) in optB88-vdW and 0.29 (25%) in RPBE. In rev-vdW-DF2, all of them were too strong. RPBE's error is mostly that of NH₃ and two alkanes, which it binds too weakly or not at all. In rev-vdW-DF2, 7 differences between them of over 0.2 eV (0.61 on average) were 25% off, and 100% had the right sign. So rev-vdW-DF2 missed our pass mark (0.2 eV and 25%, with differences under 50% off and 85% right in sign). Trends between faces are barely tested. No measured case had a halogen, a precursor or a large ligand, or was on Mo or a compound.", "A random 75 early fragments were searched again, about three times as hard and from another seed. In rev-vdW-DF2 that found a state over 0.1 eV lower (3% of a mean formation energy) in 6 of them, by at most 0.8 eV. The larger ones among them had had about 50 to 65 starts on PET-MAD, where later ones have 112."], "first_starts_that_became_something_else_on_PET-MAD": {"SiN(C(CH3)(NCH3))(CH3)* + I*": 12, "cyclo[C(CH3)(NCH3)N(CH3)Si]* + I*": 6, "[CH3][N]1[C]2([CH3])[N]([CH3])[Si]12[I]*": 5, "cyclo[C(CH3)(NCH3)N(CH3)SiI]*": 4, "others": 2}, "formation_energy_eV": {"reaction": "4 CH4(g) + 2 NH3(g) + SiH4(g) + HI(g) → SiIN(C(CH3)(NCH3))(CH3)* + 9 H2(g)", "rev-vdW-DF2": 1.24, "r²SCAN+rVV10": 1.76, "optB88-vdW": 1.06, "RPBE": 3.81, "range": "2.75 eV, 140% of their mean size (0.70 eV without RPBE)", "signs": "agree"}, "in_rev-vdW-DF2": {"bonded": "N to 1 Si; Si to 2 Ru and 1 Si", "bonds_to_the_slab_Å": {"N5–Si(s)": [1.9], "Si16–Ru(s)": [2.34, 2.42], "Si16–Si(s)": [2.77]}, "own_bonds_Å": {"C1–N5": 1.47, "N5–C6": 1.34, "C6–C7": 1.5, "C6–N11": 1.35, "N11–C12": 1.47, "N11–Si16": 1.85, "Si16–I17": 2.56}, "bader_charge_e": -0.1, "bader_charges_e": {"C1": 0.31, "N5": -1.36, "C6": 1.02, "C7": 0.02, "N11": -1.39, "C12": 0.31, "Si16": 1.24, "I17": -0.5}, "work_function_eV": {"clean": 5.14, "with_it": 4.0}, "d_band_centre_of_the_bonded_atoms_when_clean_eV": -1.33, "largest_move_of_a_slab_atom_Å": 0.73, "poses_and_their_eV_above_it_on_the_structures_mesh": [["N to 1 Si; Si to 2 Ru and 1 Si", 0.0], ["N to 1 Ru; N to 1 Si; Si to 2 Ru and 1 Si", 0.12], ["N to 1 Ru and 1 Si; C to 1 Si; N to 1 Ru; Si to 2 Ru and 1 Si", 0.29], ["N to 1 Ru and 1 Si; C to 1 Ru; N to 1 Si; Si to 2 Ru and 1 Si", 0.74]], "structure_Å": "C1 0.00 0.00 3.21; H2 -0.92 -0.34 2.72; H3 0.75 -0.80 3.10; H4 -0.23 0.16 4.27; N5 0.42 1.25 2.57; C6 1.18 2.12 3.25; C7 1.93 1.67 4.47; H8 1.61 2.22 5.37; H9 1.83 0.60 4.65; H10 3.00 1.88 4.33; N11 1.36 3.39 2.83; C12 2.37 4.22 3.51; H13 2.16 4.34 4.58; H14 3.38 3.79 3.37; H15 2.37 5.21 3.04; Si16 0.17 4.38 1.82; I17 -1.16 5.34 3.78; Si(s) 0.20 1.26 0.68; Si(s) 1.86 3.35 -0.13; Ru(s) -0.78 3.41 -0.09; Ru(s) 0.93 5.74 -0.03"}, "run_times": ["a search for a fragment's poses with the learned potential PET-MAD (81 atoms): 778 s on 16 vCPUs (AMD EPYC).", "relaxations with a learned potential, and not DFT (81 atoms): 26 s on one shared H100.", "rev-vdW-DF2 relaxation of a slab, 6 runs (64 to 81 atoms): 22 to 174 s each on 16 vCPUs (AMD EPYC, Intel Xeon).", "rev-vdW-DF2 single point on a slab, with a search for lower electronic states, 3 runs (64 to 81 atoms): 13 to 397 s each on 16 vCPUs (AMD EPYC, Intel Xeon).", "r²SCAN+rVV10 single point on a slab, with a search for lower electronic states, 2 runs (64 to 81 atoms): 79 to 185 s each on 16 vCPUs (AMD EPYC, Intel Xeon).", "optB88-vdW single point on a slab, with a search for lower electronic states, 2 runs (64 to 81 atoms): 22 to 74 s each on 16 vCPUs (AMD EPYC, Intel Xeon).", "RPBE single point on a slab, with a search for lower electronic states, 2 runs (64 to 81 atoms): 19 to 26 s each on 16 vCPUs (AMD EPYC).", "rev-vdW-DF2 force constants of an adsorbate by finite differences in the DFT code, 3 runs (81 atoms): 479 to 833 s each on 16 vCPUs (AMD EPYC, Intel Xeon)."]}